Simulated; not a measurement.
{"formula": "MgZn4Se5", "space_group": "P3m1", "property": "infrared spectrum", "method": {"name": "r²SCAN, from the harmonic vibrations at Γ and the Born charges", "program": "dft", "known_error": "In our tests of r²SCAN on 200 measured infrared and Raman lines of 41 crystals, half of the frequencies were within 1.6% and nine in ten within 7%, soft ones worst, but no intensity was compared with a measurement."}, "notes": ["By symmetry, the optical modes are 19A1 + 19E, seen in both Raman and infrared spectra.", "Only a few kinds of bond are examined in naming a mode's motion, so it may also stretch others.", "The lines are at their harmonic, transverse frequencies. Stability away from Γ wasn't calculated. Intensities are areas, averaged over directions and for a mole of the formula as it's written. A relative one has the largest as 100. Brackets give the direction of the field that is absorbed. Only the main shares of the kinetic energy are given.", "The remaining notes are on the crystal's structure and ground state.", "The gap in r²SCAN is typically 20 to 30% too narrow, by our tests."], "caution": "Some of these results are doubtful; see the notes after them.", "values": {"infrared_active_lines": 38, "strongest_line_cm-1": 200, "its_intensity_km_per_mol": 652, "total_intensity_km_per_mol": 1970, "highest_polar_longitudinal_frequency_cm-1": 341, "lines": [{"frequency_cm-1": 20, "symmetry": "E (⊥ c)", "relative_intensity": 0, "raman_active": true, "kinetic_energy": "Se 57%, Zn 41%"}, {"frequency_cm-1": 21, "symmetry": "E (⊥ c)", "relative_intensity": 0, "raman_active": true, "kinetic_energy": "Se 59%, Zn 35%"}, {"frequency_cm-1": 35, "symmetry": "E (⊥ c)", "relative_intensity": 0, "raman_active": true, "kinetic_energy": "Se 55%, Zn 44%"}, {"frequency_cm-1": 39, "symmetry": "E (⊥ c)", "relative_intensity": 0, "raman_active": true, "kinetic_energy": "Se 58%, Zn 37%"}, {"frequency_cm-1": 48, "symmetry": "E (⊥ c)", "relative_intensity": 0, "raman_active": true, "kinetic_energy": "Se 55%, Zn 42%"}, {"frequency_cm-1": 48, "symmetry": "A1 (∥ c)", "relative_intensity": 0, "raman_active": true, "kinetic_energy": "Se 56%, Zn 41%"}, {"frequency_cm-1": 50, "symmetry": "A1 (∥ c)", "relative_intensity": 0, "raman_active": true, "kinetic_energy": "Se 59%, Zn 36%"}, {"frequency_cm-1": 50, "symmetry": "E (⊥ c)", "relative_intensity": 0, "raman_active": true, "kinetic_energy": "Se 61%, Zn 30%"}, {"frequency_cm-1": 53, "symmetry": "E (⊥ c)", "relative_intensity": 0, "raman_active": true, "kinetic_energy": "Se 60%, Zn 31%"}, {"frequency_cm-1": 54, "symmetry": "E (⊥ c)", "relative_intensity": 0, "raman_active": true, "kinetic_energy": "Se 54%, Zn 42%"}, {"frequency_cm-1": 55, "symmetry": "E (⊥ c)", "relative_intensity": 0, "raman_active": true, "kinetic_energy": "Se 51%, Zn 47%"}, {"frequency_cm-1": 90, "symmetry": "A1 (∥ c)", "relative_intensity": 0, "raman_active": true, "kinetic_energy": "Se 54%, Zn 46%"}, {"frequency_cm-1": 97, "symmetry": "A1 (∥ c)", "relative_intensity": 0, "raman_active": true, "kinetic_energy": "Se 58%, Zn 38%"}, {"frequency_cm-1": 128, "symmetry": "A1 (∥ c)", "relative_intensity": 0, "raman_active": true, "kinetic_energy": "Se 51%, Zn 48%"}, {"frequency_cm-1": 139, "symmetry": "A1 (∥ c)", "relative_intensity": 0, "raman_active": true, "kinetic_energy": "Se 59%, Zn 35%"}, {"frequency_cm-1": 161, "symmetry": "A1 (∥ c)", "relative_intensity": 0, "raman_active": true, "kinetic_energy": "Zn 54%, Se 45%"}, {"frequency_cm-1": 162, "symmetry": "A1 (∥ c)", "relative_intensity": 0, "raman_active": true, "kinetic_energy": "Se 61%, Zn 35%"}, {"frequency_cm-1": 176, "symmetry": "A1 (∥ c)", "relative_intensity": 5, "raman_active": true, "kinetic_energy": "Se 64%, Zn 34%"}, {"frequency_cm-1": 191, "symmetry": "E (⊥ c)", "relative_intensity": 3, "raman_active": true, "kinetic_energy": "Zn 52%, Se 48%", "motion": "stretches Zn–Se"}, {"frequency_cm-1": 191, "symmetry": "E (⊥ c)", "relative_intensity": 27, "raman_active": true, "kinetic_energy": "Zn 52%, Se 48%", "motion": "stretches Zn–Se"}, {"frequency_cm-1": 196, "symmetry": "E (⊥ c)", "relative_intensity": 0, "raman_active": true, "kinetic_energy": "Se 52%, Zn 48%", "motion": "stretches Zn–Se"}, {"frequency_cm-1": 196, "symmetry": "E (⊥ c)", "relative_intensity": 0, "raman_active": true, "kinetic_energy": "Se 51%, Zn 49%", "motion": "stretches Zn–Se"}, {"frequency_cm-1": 197, "symmetry": "E (⊥ c)", "relative_intensity": 0, "raman_active": true, "kinetic_energy": "Zn 51%, Se 49%", "motion": "stretches Zn–Se"}, {"frequency_cm-1": 198, "symmetry": "E (⊥ c)", "relative_intensity": 7, "raman_active": true, "kinetic_energy": "Zn 52%, Se 48%", "motion": "stretches Zn–Se"}, {"frequency_cm-1": 199, "symmetry": "E (⊥ c)", "relative_intensity": 0, "raman_active": true, "kinetic_energy": "Zn 54%, Se 46%", "motion": "stretches Zn–Se"}, {"frequency_cm-1": 200, "symmetry": "E (⊥ c)", "relative_intensity": 100, "raman_active": true, "kinetic_energy": "Zn 54%, Se 46%", "motion": "stretches Zn–Se"}, {"frequency_cm-1": 206, "symmetry": "A1 (∥ c)", "relative_intensity": 64, "raman_active": true, "kinetic_energy": "Se 53%, Zn 47%", "motion": "stretches Zn–Se"}, {"frequency_cm-1": 215, "symmetry": "A1 (∥ c)", "relative_intensity": 4, "raman_active": true, "kinetic_energy": "Se 59%, Zn 40%", "motion": "stretches Zn–Se"}, {"frequency_cm-1": 220, "symmetry": "A1 (∥ c)", "relative_intensity": 0, "raman_active": true, "kinetic_energy": "Se 55%, Zn 45%", "motion": "stretches Zn–Se"}, {"frequency_cm-1": 227, "symmetry": "A1 (∥ c)", "relative_intensity": 3, "raman_active": true, "kinetic_energy": "Se 49%, Zn 49%", "motion": "stretches Zn–Se"}, {"frequency_cm-1": 233, "symmetry": "A1 (∥ c)", "relative_intensity": 3, "raman_active": true, "kinetic_energy": "Zn 54%, Se 43%", "motion": "stretches Zn–Se"}, {"frequency_cm-1": 233, "symmetry": "A1 (∥ c)", "relative_intensity": 0, "raman_active": true, "kinetic_energy": "Zn 51%, Se 48%", "motion": "stretches Zn–Se"}, {"frequency_cm-1": 240, "symmetry": "A1 (∥ c)", "relative_intensity": 0, "raman_active": true, "kinetic_energy": "Zn 53%, Se 47%", "motion": "stretches Zn–Se"}, {"frequency_cm-1": 243, "symmetry": "A1 (∥ c)", "relative_intensity": 0, "raman_active": true, "kinetic_energy": "Zn 54%, Se 46%", "motion": "stretches Zn–Se"}, {"frequency_cm-1": 300, "symmetry": "E (⊥ c)", "relative_intensity": 12, "raman_active": true, "kinetic_energy": "Mg 77%, Se 23%", "motion": "stretches Mg–Se"}, {"frequency_cm-1": 300, "symmetry": "E (⊥ c)", "relative_intensity": 41, "raman_active": true, "kinetic_energy": "Mg 77%, Se 23%", "motion": "stretches Mg–Se"}, {"frequency_cm-1": 325, "symmetry": "A1 (∥ c)", "relative_intensity": 33, "raman_active": true, "kinetic_energy": "Mg 81%, Se 16%", "motion": "stretches Mg–Se"}, {"frequency_cm-1": 340, "symmetry": "A1 (∥ c)", "relative_intensity": 0, "raman_active": true, "kinetic_energy": "Mg 82%, Se 17%", "motion": "stretches Mg–Se"}]}, "structure": {"cell": {"a": 4.038, "c": 33.209}, "sites": [["Mg", "1a", 0, 0, 0], ["Mg", "1a", 0, 0, 0.2048], ["Zn", "1a", 0, 0, 0.4056], ["Zn", "1a", 0, 0, 0.6024], ["Zn", "1a", 0, 0, 0.7991], ["Zn", "1b", "1/3", "2/3", 0.1023], ["Zn", "1b", "1/3", "2/3", 0.3072], ["Zn", "1b", "1/3", "2/3", 0.504], ["Zn", "1b", "1/3", "2/3", 0.7008], ["Zn", "1b", "1/3", "2/3", 0.8974], ["Se", "1a", 0, 0, 0.1271], ["Se", "1a", 0, 0, 0.3315], ["Se", "1a", 0, 0, 0.5283], ["Se", "1a", 0, 0, 0.7251], ["Se", "1a", 0, 0, 0.9222], ["Se", "1b", "1/3", "2/3", 0.0285], ["Se", "1b", "1/3", "2/3", 0.2334], ["Se", "1b", "1/3", "2/3", 0.4299], ["Se", "1b", "1/3", "2/3", 0.6267], ["Se", "1b", "1/3", "2/3", 0.8234]], "relaxed_in": "r²SCAN", "starting_structure": "a calculated one from the Alexandria database"}, "ground_state": {"method": "r²SCAN", "program": "dft", "energy_above_hull_meV_per_atom": 14, "magnetic_order": "none"}, "notes_on_the_results": {"notes": ["The Born charges, as means over directions and each element's atoms, are 1.98 for Mg, 2.02 for Zn and −2.01 for Se.", "The lowest vibration at Γ, at 20 cm⁻¹, is too near zero to tell whether the crystal would distort."]}, "run_times": {"this_property": ["r²SCAN DFPT Γ-point phonons, permittivity and Born charges with their ground state (20 atoms, 49 k-points, further k-points of its own for the field's response): 3.8 min on 16 vCPUs (AMD EPYC)."]}}